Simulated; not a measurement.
{"property": "adsorption energy", "adsorbate": "Hf(NMe2)4", "adsorbate_name": "tetrakis(dimethylamido)hafnium", "adsorbate_formula": "C8H24HfN4", "surface": "Ir(111), with a quarter layer of O in fcc hollows (2×2)", "series": ["Adsorption of compounds of Hf on Ir(111), with a quarter layer of O in fcc hollows (2×2), changing the ligands", "Adsorption of the compounds M(NMe2)4 on Ir(111), with a quarter layer of O in fcc hollows (2×2), changing the central atom M", "Adsorption of Hf(NMe2)4 on metals with adsorbed O, changing the metal, with its usual cover of O"], "definition": "The energy of the slab with one adsorbate, less those of the relaxed clean slab and the free adsorbate, so that a negative one means binding. It has no zero-point, thermal or spin–orbit term.", "method": "Plane-wave PAW DFT, with a dipole correction and Gaussian smearing of 0.2 eV, extrapolated to none. r²SCAN+rVV10 relaxed the slabs at a cutoff of 570 eV with a shifted 2×2 mesh, and their energies are single points with a shifted 3×3 mesh. rev-vdW-DF2 and vdW-DF2 each relaxed the lowest structure and its references again, with no search of its own (so a looser form may be lower in it) and with the slab scaled to its own lattice, at 510 eV (570 for vdW-DF2). The free adsorbate is in a box, at Γ with 0.01 eV of smearing, relaxed from a conformer that the learned potential OrbMol chose. The DFT code's cutoffs are the middle of a smooth edge, and its single points have its search for lower electronic states. The slab's runs have no spin.", "slab": "The slab was cut from the bulk crystal, with 4 atomic layers. The lowest 2 are held at the bulk's places. Its cell has 64 Ir and 4 O, and one adsorbate on one side, which is 0.98 per nm².", "search": "The learned potential PET-MAD with D3 and another learned potential proposed poses from 240 starts and 48 further moves. DFT took a few steps in 10 trials, and went on to relax 2. The search was for the whole molecule, and didn't look for its reactions, whose products may lie much lower. Starts were put in contact, so a barrier may lie between the gas and a structure here.", "known_errors": "This sort of face wasn't checked against measurements. On others r²SCAN+rVV10 mostly bound small adsorbates too strongly, with mean errors of 23% for atoms, radicals and CO on bare metals, 31% for other molecules there and 41% on bare conducting compounds. Against the RPA on its own structures, on Cu, Ru, Mo and TiN, r²SCAN+rVV10 bound molecules more strongly by 0.42 eV on average (44%, in 38 cases), and atoms and radicals by 0.45 eV (12%, in 17). rev-vdW-DF2 did so by 21% and 13%. In 70 random cases, two searches that were at least as thorough as this one differed by over 0.05 eV in five (by up to 1.2 eV, or about 50%), and in a sixth only one of them found a minimum with the molecule whole. So a lower structure is missed in a few per cent or more. In 25 cases, 1.3 to 2 times the area moved the energy by 0.02 eV on average (1%), and 0.19 at most. On ten metallic faces two more held layers moved CO's and O's energies by 0.06 eV on average (2%), and by 0.13 at most. ", "adsorption_energy_eV": {"r²SCAN+rVV10": -3.8, "rev-vdW-DF2": -3.12, "vdW-DF2": -2.13}, "agreement": "The 3 functionals agree on the sign. They span 1.67 eV, or 44% of r²SCAN+rVV10's value.", "log10_of_the_desorption_rate_per_s": {"about": "Only an estimate, which takes the binding energy for the barrier. Its prefactor of 1e16 per second is assumed, and could be off by two or three powers of ten. Each 0.1 eV of error in the energy is about another, and r²SCAN+rVV10 mostly binds too strongly, so the true rate is probably higher, and may lie outside the range. A reaction may come first.", "150 °C": {"r²SCAN+rVV10": -29, "range_over_the_functionals": [-29, -9]}, "300 °C": {"r²SCAN+rVV10": -17, "range_over_the_functionals": [-17, -3]}}, "in_r²SCAN+rVV10": {"geometry": {"about": "A bond here is a distance within 0.4 Å of the sum of two covalent radii, or 0.3 Å with H.", "binding": "Its Hf is bonded to 1 Ir and 1 O of the surface; 2 of its N are each bonded to 1 Ir of the surface.", "bonds_to_the_surface": {"adsorbate Hf (which had bonds to 4 N) to surface Ir (which had 1 O among its neighbours)": {"ang": [2.79], "bond_index_ICOBI": [0.31]}, "adsorbate Hf (which had bonds to 4 N) to surface O (which had bonds to 3 Ir)": {"ang": [2.2], "bond_index_ICOBI": [0.41]}, "adsorbate N (which had bonds to 2 C and 1 Hf) to surface Ir": {"ang": [2.18, 2.18], "bond_index_ICOBI": [0.49, 0.49]}}, "height_of_its_lowest_N_over_the_outermost_O_ang": 1.07, "its_most_changed_bonds_free_and_adsorbed_ang": {"Hf–N": [[2.034, 2.384], [2.035, 2.384], [2.034, 2.051], [2.034, 2.036]], "C–N": [[1.445, 1.476], [1.449, 1.48], [1.445, 1.476], [1.449, 1.479]]}, "largest_move_in_the_slab_but_for_H_ang": {"Ir": 0.23}, "shortest_distance_to_its_periodic_images_ang": 2.51}, "parts_of_the_energy_eV": {"straining_the_slab": 0.74, "straining_the_adsorbate": 3.18, "between_its_periodic_images_without_the_slab": -0.05, "joining_the_two_in_those_shapes": -7.67}, "rVV10's_term_within_the_whole_eV": -1.53, "bader_charges_e": {"net_on_the_adsorbate's_atoms": 0.59, "at_its_closest_bonds_before_and_after": {"surface Ir (which had 1 O among its neighbours)": [0.23, -0.04], "adsorbate Hf (which had bonds to 4 N)": [2.4, 2.43], "surface O (which had bonds to 3 Ir)": [-0.83, -1.02], "adsorbate N (which had bonds to 2 C and 1 Hf)": [-1.27, -1.09]}}, "dipole_of_the_free_adsorbate_debye": 0.01, "work_function_clean_and_covered_eV": [5.76, 4.15], "d_band_centre_of_the_clean_site_from_the_fermi_level_eV": {"Ir": -2.52}, "other_relaxed_structures": [{"binding": "Its Hf is bonded to 1 O of the surface; 2 of its N are each bonded to 1 Ir of the surface.", "closest_bonds": ["adsorbate Hf (which had bonds to 4 N) to surface O (which had bonds to 3 Ir), 2.29 Å", "adsorbate N (which had bonds to 2 C and 1 Hf) to surface Ir, 2.16 Å"], "energy_from_the_same_zero_eV": -3.19}], "structure": {"about": "In Å, from the slab's nearest atom, with z along the outward normal.", "cell_ang": [[10.844, 0.0, 0.0], [-5.422, 9.391, 0.0], [0.0, 0.0, 32.0]], "adsorbate": ["Hf 2.76 3.11 1.51", "C 3.64 1.31 3.83", "N 2.90 1.37 2.58", "C 2.46 0.02 2.25", "H 3.00 0.96 4.65", "H 4.49 0.62 3.75", "H 4.03 2.29 4.11", "H 3.32 -0.65 2.10", "H 1.88 0.00 1.33", "H 1.84 -0.40 3.05", "C 2.78 5.94 2.87", "N 2.66 4.50 3.00", "C 2.22 4.18 4.35", "H 3.57 6.34 3.53", "H 3.03 6.23 1.84", "H 1.84 6.44 3.14", "H 1.97 3.13 4.46", "H 1.33 4.77 4.61", "H 2.99 4.43 5.10", "C 5.90 2.35 1.79", "N 5.09 3.37 1.08", "C 5.53 4.66 1.66", "H 5.56 1.35 1.57", "H 5.82 2.53 2.87", "H 6.96 2.45 1.52", "H 5.01 5.50 1.20", "H 5.30 4.65 2.73", "H 6.60 4.81 1.53", "C -0.05 4.60 1.66", "N 0.42 3.32 1.09", "C -0.30 2.28 1.86", "H 0.48 5.45 1.23", "H -1.12 4.73 1.49", "H 0.13 4.59 2.74", "H 0.02 1.28 1.57", "H -0.10 2.42 2.93", "H -1.38 2.36 1.70"], "nearest_atoms_of_the_slab": ["O 0.00 0.00 0.00", "O 5.43 0.00 0.02", "O -2.69 4.76 0.00", "Ir 5.40 3.22 -1.07", "Ir 0.07 3.20 -1.05", "O 2.74 4.76 0.05", "Ir 4.13 5.59 -1.27", "Ir 1.33 5.58 -1.27", "Ir 1.42 0.84 -1.23", "Ir 2.73 3.10 -1.28", "Ir -1.29 5.57 -1.24", "Ir 6.75 5.57 -1.25", "Ir 8.15 3.12 -1.20", "Ir 6.83 0.86 -1.21", "Ir 2.73 -1.52 -1.29", "Ir -1.39 0.87 -1.22", "Ir 4.04 0.84 -1.21", "Ir 5.44 7.82 -1.23", "Ir 0.02 7.82 -1.22", "Ir 2.73 7.88 -1.29"]}}, "as_the_other_functionals_relaxed_it": {"rev-vdW-DF2": {"lattice_longer_by_percent": 0.6, "bond_from_its_Hf_to_Ir_ang": 2.81}, "vdW-DF2": {"lattice_longer_by_percent": 4.0, "binding": "Its Hf is bonded to 1 O of the surface; 2 of its N are each bonded to 1 Ir of the surface.", "bond_from_its_Hf_to_O_ang": 2.23}}, "orbital_levels_from_the_vacuum_eV": {"about": "An empty level within 1.2 eV of the vacuum is left out.", "r²SCAN+rVV10": {"free_adsorbate": {"highest_filled": -4.74}}}, "runs_below": "They are those on the slab with its adsorbate, and any that ran out of memory. The references' had like inputs, and are left out with their warnings. The first steps were stopped after six on purpose, which the DFT code can call a failure.", "run_times": ["run in the DFT code that needed more memory: 73 s on 8 vCPUs (AMD EPYC).", "relaxations with a learned potential, and not DFT (105 atoms): 54 s on one shared H100.", "search for poses with the learned potential PET-MAD-S 1.6.0 and D3 (105 atoms): 1,733 s on 16 vCPUs (AMD EPYC).", "r²SCAN+rVV10 first steps from several poses in the DFT code, 3 runs (105 atoms): 1,577 to 2,406 s each on 8 vCPUs (Intel Xeon).", "r²SCAN+rVV10 relaxation, 2 runs (105 atoms): 1,048 to 1,372 s each on 8 vCPUs (AMD EPYC, Intel Xeon).", "r²SCAN+rVV10 single point, 2 runs (105 atoms): 474 to 804 s each on 16 vCPUs (AMD EPYC, Intel Xeon).", "rev-vdW-DF2 relaxation (105 atoms): 246 s on 8 vCPUs (AMD EPYC).", "rev-vdW-DF2 single point (105 atoms): 113 s on 16 vCPUs (Intel Xeon).", "vdW-DF2 relaxation (105 atoms): 568 s on 8 vCPUs (AMD EPYC).", "vdW-DF2 single point (105 atoms): 137 s on 16 vCPUs (AMD EPYC)."]}